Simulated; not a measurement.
{"formula": "Sr2NiPt3Al4", "space_group": "P-4m2", "property": "surface energy and work function", "of": {"face": "(1 0 1)", "terminations": ["half a plane of Sr, with PtAl at 0.97 Å beneath it as cut", "half a plane of Sr, with NiAl at 0.97 Å beneath it as cut"]}, "method": {"name": "r²SCAN on a slab", "program": "dft", "known_error": "In our r²SCAN tests, work functions were 0.2 eV too low on average and up to 0.7 (37 faces of 16 crystals), and five elements' mean surface energies within 21% of measurement; compounds' are untested."}, "notes": ["The slab has no spin, so any moment that Ni would take up at the face is left out.", "The surface stress is rough: in our test on one face of a metal, it went from 0.8 to 1.9 N/m with the mesh and the thickness.", "The cut leaves half of one plane on each side, and a face that ends in a whole plane can have very different values.", "The cut breaks 20.7 Sr–Al (3.34 to 3.42 Å), 10.4 Sr–Pt (3.28 to 3.34 Å), 6.2 Pt–Al (2.47 to 2.56 Å), 4.1 Al–Al (3.08 Å), 2.1 Ni–Al (2.47 Å) and 2.1 Sr–Ni (3.28 Å) bonds per nm², for the two new faces together.", "The slab's two sides differ, so its energy and stress are their means, and any pair of numbers is in the order of the terminations.", "The slab is bare and stoichiometric. A learned potential (PET-OMat) chose its cut and starting positions, from which r²SCAN relaxed it, with its middle held. A reconstruction may have been missed, and no other thickness was tried.", "The values leave out spin–orbit coupling."], "values": {"mean_surface_energy_J_per_m2": 1.17, "work_function_eV": [2.93, 2.89], "mean_tensile_surface_stress_averaged_over_directions_N_per_m": 1.4, "outer_atoms_move_out_from_slab_middle_A": [{"Sr": -0.09}, {"Sr": -0.11}]}, "structure": {"cell": {"a": 4.36, "c": 10.163}, "sites": [["Sr", "2g", 0, 0.5, 0.2412], ["Ni", "1a", 0, 0, 0], ["Pt", "1b", 0.5, 0.5, 0], ["Pt", "2g", 0, 0.5, 0.6318], ["Al", "1c", 0.5, 0.5, 0.5], ["Al", "1d", 0, 0, 0.5], ["Al", "2g", 0, 0.5, 0.8855]], "relaxed_in": "r²SCAN", "starting_structure": "a calculated one from the Alexandria database", "slab": {"atoms": 30, "thickness_A": 12.0, "surface_cell": {"a": 4.36, "b": 11.06, "gamma": 90.0}}}, "ground_state": {"method": "r²SCAN", "program": "dft", "energy_above_hull_meV_per_atom": 52, "magnetic_order": "none"}, "notes_on_the_results": {"notes": ["Another cut of this face gives 1.2 J/m², as the mean of its two sides.", "Another cut of this face gives 1.19 J/m², as the mean of its two sides."]}, "run_times": {"this_property": ["The learned potential PET-OMat, first guess at the structure, which DFT may not use (10 atoms): 6 s on 4 vCPUs (Intel Xeon).", "The learned potential PET-OMat, screening and relaxations of candidate slabs, 3 runs (at most 112 atoms): from 24 s (1 face) to 3.9 min (13 faces) on 16 vCPUs (AMD EPYC), summing to 5.2 min.", "r²SCAN relaxation in a fixed cell, 6 runs (cell with vacuum): from 36 s (20 atoms, 81 k-points, 4 steps) to 3.5 min (60 atoms, 20 k-points, 5 steps) on 16 vCPUs, summing to 11 min.", "r²SCAN single point, 11 runs: from 15 s (10 atoms, 1,183 k-points) to 2.8 min (60 atoms, 35 k-points, cell with vacuum) on 16 vCPUs, summing to 13 min.", "Together these used 7.6 vCPU-hours.", "These runs were for 6 cuts of its faces together."]}}